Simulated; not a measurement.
{"formula": "Cd4OF6", "space_group": "P4_2/nmc", "property": "band gap", "method": {"name": "HSE06, without phonons or spin–orbit coupling, but for the values that name the coupling", "program": "dft", "known_error": "In our tests on 31 oxides and halides of Zn, Cd, Ga, In, Ge, Sn or Sb, HSE06's gap was nearly always narrower than the measured one, by 0.55 eV on average."}, "caution": "The crystal's structure or ground state is in some doubt; see the notes after the results.", "values": {"band_gap_eV": 3.7, "gap_type": "indirect, but nearly direct", "valence_top_at": "Z", "conduction_bottom_at": "Γ", "least_direct_gap_eV": 3.72, "least_direct_gap_at": "Γ", "band_gap_with_spin_orbit_eV": 3.69}, "structure": {"origin_choice": 2, "cell": {"a": 7.508, "c": 5.411}, "sites": [["Cd", "8g", 0.25, 0.002, 0.053], ["O", "2a", 0.75, 0.25, 0.75], ["F", "4d", 0.25, 0.25, 0.3232], ["F", "8f", 0.5372, 0.4628, 0.25]], "relaxed_in": "r²SCAN", "starting_structure": "a measured one from the Crystallography Open Database"}, "ground_state": {"method": "r²SCAN", "program": "dft", "energy_above_hull_meV_per_atom": 0, "band_gap_eV": 2.5, "magnetic_order": "none"}, "notes_on_the_results": {"notes": ["The gap with spin–orbit coupling is HSE06's, less the 0.01 eV that the coupling takes from the gap in r²SCAN on this structure.", "The remaining notes are on the crystal's structure and ground state.", "Learned potentials relaxed some other structures of this formula and put them higher, and DFT didn't calculate them, so one may still be lower."]}, "run_times": {"this_property": ["HSE06 single point with band energies (22 atoms, 45 k-points, bands at 5 k-points): 42 s on 16 vCPUs (AMD EPYC).", "r²SCAN+SOC single point with band energies (22 atoms, 45 k-points, with a search for the band edges over many further k-points): 19 s on 16 vCPUs (AMD EPYC).", "Together these used 16 vCPU-minutes.", "Of these, the runs added for a study of the band edges with spin–orbit coupling (methods run: r²SCAN+SOC) used 5.1 vCPU-minutes.", "A calculation may also rest on runs that weren't added for it."]}}